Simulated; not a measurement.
{"formula": "Nd4InSbS9", "space_group": "P4_32_12", "property": "a calculation that gave no result", "of": "relaxed structure and ground state", "method": {"name": "vdW-DF-cx", "program": "VASP 6.6.1", "in_general": "The crystal is relaxed with density functional theory in VASP, a plane-wave PAW code, using vdW-DF-cx, a nonlocal van der Waals functional, with spin. DFT starts from a learned potential's guess (PET-MAD or PET-OMat) where that lies near the starting structure, and from the starting structure too where the guess goes far. A few collinear magnetic orders are tried wherever a moment survives, and the relaxation keeps the starting symmetry unless such an order lowers it. All this is at 0 K, for perfectly ordered crystals, without zero-point energy, spin–orbit coupling or a Hubbard U. VASP gives the energies, forces and stresses, and our own optimiser moves the atoms and the cell, with the stress corrected for the finite cutoff."}, "notes": ["Its times may leave out other runs that it had begun."], "structure": {"relaxed_in": null, "starting_structure": "a measured one from the Crystallography Open Database", "before_relaxation": {"space_group": "P4_32_12", "cell": {"a": 10.072, "c": 27.829}, "sites": [["Nd", "8b", 0.0016, 0.233, 0.3007], ["Nd", "8b", 0.0103, 0.3494, 0.4472], ["Nd", "8b", 0.0562, 0.7277, 0.5924], ["Nd", "8b", 0.0597, 0.2756, 0.5883], ["In", "8b", 0.013, 0.7957, 0.4531], ["Sb", "8b", 0.0092, 0.1414, 0.8054], ["S", "4a", 0.193, 0.193, 0], ["S", "4a", 0.8165, 0.8165, 0], ["S", "8b", 0.001, 0.4967, 0.7814], ["S", "8b", 0.0036, 0.6021, 0.401], ["S", "8b", 0.0047, 0.9904, 0.3989], ["S", "8b", 0.0099, 0.1771, 0.7112], ["S", "8b", 0.02, 0.812, 0.7003], ["S", "8b", 0.1766, 0.7015, 0.8736], ["S", "8b", 0.1899, 0.2981, 0.372], ["S", "8b", 0.1975, 0.7934, 0.9943]]}}, "notes_on_the_results": {"notes": ["It was stopped before it finished."]}, "run_times": {"this_calculation": ["The learned potential PET-OMat, first guess at the structure, which DFT may not use (120 atoms): 18 s on 4 vCPUs (Intel Xeon).", "VASP, vdW-DF-cx single point, 2 runs (120 atoms): 1.7 h (4 k-points, spin-polarised, light settings) and 4.2 h (18 k-points) on 32 vCPUs (AMD EPYC).", "The learned potential PET-OMat, finite-difference Hessian to precondition DFT's relaxation (120 atoms): 36 s on 4 vCPUs (AMD EPYC).", "VASP, vdW-DF-cx relaxation (120 atoms, 4 k-points, 4 steps): 4.2 h on 32 vCPUs (AMD EPYC).", "VASP, vdW-DF-cx single point with band energies, unfinished, 2 runs (120 atoms): 7.5 h (9 k-points) and 10 h (18 k-points) on 32 vCPUs (AMD EPYC).", "Together these used 886 vCPU-hours."]}}